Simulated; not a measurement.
{"formula": "SrBiRhO6", "space_group": "P-31c", "property": "dielectric response", "method": {"name": "PBEsol+U (U = 3.5 eV on Rh) perturbation theory, at 0 K, in its magnetic order", "program": "dft", "known_error": "In our tests of PBEsol on magnetic insulators, nearly all with a U, the electronic permittivity was typically 17% above the measured one (17 crystals, whose mean errors ran from 5 to 40%), and the static one typically 15% off, mostly too high, and at worst by about 43% (19, many measured at room temperature), but no tested crystal had a moment on a 4d or 5d metal."}, "notes": ["HSE06, or a U, can also open a gap in a crystal that is really a metal, and an insulator's response then doesn't apply to it.", "The remaining notes are on the crystal's structure and ground state.", "Without a U, r²SCAN can turn an insulating oxide or halide with moments into a metal.", "The magnetic orders were compared without spin–orbit coupling, which is strong on Rh, and can change which is lowest.", "r²SCAN can give a metal moments that are too large, or that the real one lacks, and can choose the wrong order."], "caution": "Some of these results are doubtful; see the notes after them.", "values": {"static_permittivity": null, "electronic_permittivity": null, "ionic_permittivity": null, "refractive_index": null, "principal_refractive_indices": null, "birefringence": null, "reflectance_below_the_gap": null, "electronic_polarisability_Å3_per_formula_unit": null, "static_permittivity_tensor": null, "electronic_permittivity_tensor": null, "born_charges_e": null, "infrared_active_frequencies_cm-1": null, "permittivity_that_each_adds": null, "other_optical_frequencies_cm-1": null, "highest_polar_longitudinal_frequency_cm-1": null}, "structure": {"cell": {"a": 5.396, "c": 10.642}, "sites": [["Sr", "2b", 0, 0, 0], ["Bi", "2c", "1/3", "2/3", 0.25], ["Rh", "2d", "2/3", "1/3", 0.25], ["O", "12i", 0.0254, 0.3832, 0.6458]], "relaxed_in": "r²SCAN", "starting_structure": "a calculated one from the Alexandria database"}, "ground_state": {"method": "r²SCAN", "program": "dft", "energy_above_hull_meV_per_atom": 79, "magnetic_order": "antiferromagnetic", "kind_of_order_is_decided_in_this_method": false}, "notes_on_the_results": {"notes": ["Perturbation theory here doesn't take r²SCAN with spin, so the crystal was relaxed again in PBEsol+U, with a U of 3.5 eV on Rh. These results are for that crystal, and the structure that is given is the one from which it began. The new cell is 0.9% smaller, and its gap on the k-mesh is 0.22 eV.", "The numbers that follow are only as calculated, and are too unsure to count as results. In PBEsol+U the least direct gap is only 0.26 eV, which is too small for us to rely on the response to a field.", "Electronic permittivity ε∞, with the ions held: 33.02 in the plane of a and b and 5.66 along c, with a mean of 23.90. Well below the gap and above the vibrations, the mean gives a refractive index of 4.889, and the birefringence is 3.367, with the lower index for a field along c.", "Born charges in e, as means over directions: Sr +3.06 (principal values +2.71, +2.71 and +3.76), Bi +4.34 (principal values +1.12, +5.94 and +5.94), Rh +2.63, O −1.67 (principal values −3.32, −1.32 and −0.37).", "Static permittivity, with the ions free and the cell held: 42.7 in the plane of a and b and 11.1 along c, with a mean of 32.2. Of the 8.27 that the ions add to the mean permittivity, 1.93 comes from the vibration at 348 cm⁻¹ (kinetic energy 97% O), 1.21 from that at 150 cm⁻¹ (87% O) and 1.12 from that at 464 cm⁻¹ (84% O and 15% Rh). The lowest vibration that adds 0.1 or more is at 103 cm⁻¹ (35% Rh, 34% O and 25% Bi), and adds 0.46. The polar vibrations' mean frequency, weighted by what each adds and taken over inverse squares, is 172 cm⁻¹.", "Optical vibrations at Γ, without the longitudinal shift, run from 55 to 641 cm⁻¹, and number 51. The lowest optical vibration's kinetic energy is 57% Bi, 22% Rh and 21% O, and the highest one's 78% O and 20% Rh. With the field that a long polar wave brings, the polar vibrations reach 625 cm⁻¹ at most, so the highest frequency is still the 641 of one that isn't polar.", "The crystal has no gap in r²SCAN, and a separate run found one of 0.94 eV in HSE06. Spin–orbit coupling, which is left out, may narrow or close this gap. In our tests on 266 insulators with bismuth, it took 0.45 eV off the gap in the median, and up to 1.7.", "The remaining notes are on the crystal's structure and ground state.", "The magnetic order is undecided, since the lowest states are too close to rank with confidence.", "A distortion to a lower symmetry strains the crystal by up to 0.2%, which is averaged out in the structure that is given."]}, "run_times": {"this_property": ["PBEsol+U single point, 14 runs (18 atoms, spin-polarised): from 12 s (32 k-points, light settings) to 3.6 min (196 k-points) on 4 vCPUs, summing to 16 min.", "PBEsol+U search for the lowest filling of the orbitals, 2 runs (18 atoms, 12 k-points, spin-polarised, light settings): 15 s to 2.4 min each on 4 vCPUs.", "PBEsol+U relaxation (18 atoms, 144 k-points, spin-polarised, 13 steps): 11 min on 16 vCPUs (AMD EPYC).", "PBEsol+U single point with band energies, 3 runs (18 atoms, 196 k-points, spin-polarised): from 26 s (bands at 12 k-points) to 44 s (bands at 71 k-points) on 16 vCPUs (Intel Xeon), summing to 1.7 min.", "PBEsol+U DFPT Γ-point phonons, permittivity and Born charges with their ground state (18 atoms, 196 k-points, 600-point k-mesh for the field's response in a reduced basis, spin-polarised): 27 min on 32 vCPUs (AMD EPYC).", "Together these used 19 vCPU-hours."]}}